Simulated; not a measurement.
{"step": "CH3C(C)O* → CH2C(C)O* + H*", "face": "Ru(10-15)", "about": "Part of a network of reactions for the thermal atomic layer deposition of Ru on itself. The slab was cut from the crystal at rev-vdW-DF2's lattice (a = 2.711, c = 4.276 Å), and is 7.2 Å thick, with its lowest 50% of atoms held. It has narrow (0001) terraces, between steps of both close-packed sorts. In rev-vdW-DF2's tests of this slab with Cl, CO and an adatom, a finer k-mesh than the energies' moved an energy of adsorption by up to 0.01 eV (0.6%), a wider cell (where the site was the same) by 0.01 eV (0.6%), and more held layers by 0.13 eV (7.0%), where the percentages are of those energies' mean size.", "method": "Plane-wave PAW DFT in our DFT code. rev-vdW-DF2 made the structures and vibrations, from starts that learned potentials proposed, and r²SCAN+rVV10, optB88-vdW and RPBE are single points on those structures. optB88-vdW is close kin to rev-vdW-DF2, so their agreement shows little, and RPBE has no dispersion, so it binds large fragments too weakly. A star marks what is adsorbed. Each fragment is alone in its cell on a clean face, where a film that grows is crowded and rough. Energies are electronic, with no zero-point energy unless they say so. The slab is Ru80, with its lowest 40 atoms held, in a cell of 1.35 nm² by 25 Å, with a dipole correction. Its k-mesh is 2×2 shifted for structures and 3×3 for energies, which are extrapolated from a Gaussian smearing of 0.2 eV. Each energy had a search for lower electronic states. rev-vdW-DF2's also tested for a magnet, and the other methods have spin only where it found one. Wavenumbers are with the slab held still, so by the reduced mass the stretch of a bond to one of its atoms is too low, by up to about half where that atom is much the lighter. Reactants and products are each at their lowest found, and apart, from runs that aren't among those timed here. Atoms count as bonded within 1.22 times the sum of their covalent radii plus 0.1 Å, and hollows of different stacking aren't told apart.", "search": "The learned potential PET-MAD began 18 scans and 40 guesses with the bonds half made, and refined the lowest, which it also tried at 24 other places. Another learned potential climbed from 32 copies of the lowest tops. DFT tried 1 of the lowest paths, and a lower one may exist. Moves between sites and conformers are taken to be faster than the step. One calculator jumped between all these structures, which is the likely cause of any warning on its trajectory's energy.", "known_errors": ["Against 15 barriers of small molecules on Ru, Rh, Ir and NiAl, derived from measurements (three are those of functionals that match molecular beams, one of them RPBE), the mean absolute error was 0.41 eV (46% of the mean size) in rev-vdW-DF2, 0.50 (55%) in r²SCAN+rVV10, 0.35 (39%) in optB88-vdW and 0.16 (18%) in RPBE. On average rev-vdW-DF2 put the 7 from the gas 0.56 eV (77%) too low, the 5 splittings on the surface 0.29 eV (31%) too low and the 3 recombinations 0.28 eV (22%) too high. In rev-vdW-DF2, 29 differences between them of over 0.2 eV (0.87 on average) were 58% off, and 86% had the right sign. So rev-vdW-DF2 missed our pass mark (0.2 eV and 25%, with differences under 50% off and 85% right in sign). RPBE met it. Trends between faces are barely tested. No measured case had a halogen, a precursor or a large ligand, or was on Mo or a silicide.", "A random 162 steps were searched again on PET-MAD alone, about three times as hard and from another seed. In rev-vdW-DF2 its top was over 0.1 eV lower (about 14% of a typical barrier) in 24, and that much higher in 11. Only 10 of the lower ones were converged saddles that lead to the products, and those were at most 0.5 eV lower.", "As a test of the program alone, VASP made r²SCAN+rVV10 single points on the same structures for 1099 steps of smaller fragments without spin. Its barriers differed from our DFT code's by a mean 0.004 eV (0.6% of their mean size), and by at most 0.03."], "outcome": "The top is a saddle that was converged on DFT's forces, with a negative curvature along its mode. DFT relaxations from its two sides gave the structures before and after it. Those could stop at 0.05 eV/Å, so either may be a shelf and no true minimum.", "top_above_the_reactants_eV": {"rev-vdW-DF2": 0.33, "r²SCAN+rVV10": 0.34, "optB88-vdW": 0.41, "RPBE": 0.38, "range": "0.08 eV, 22% of their mean size (0.08 eV without RPBE)"}, "reaction_energy_eV": {"rev-vdW-DF2": -0.35, "r²SCAN+rVV10": -0.41, "optB88-vdW": -0.3, "RPBE": -0.3, "range": "0.11 eV, 32% of their mean size (0.11 eV without RPBE)", "signs": "agree"}, "rates": {"about": "By transition-state theory, at kT/h over the highest in free energy of the top and the two sides, with no tunnelling, diffusion or count of equivalent paths. Where two fragments meet, a constant is per site, and is to be multiplied by both coverages. The adsorbate's atoms vibrate harmonically on a rigid slab, with imaginary modes and those under 50 cm⁻¹ raised to that, which understates the entropy of what is loosely bound.", "°C": [200, 300, 400], "forward": {"rev-vdW-DF2_zero_point_change_to_the_top_eV": -0.14, "rev-vdW-DF2_prefactor_over_the_top_at_300_°C_per_s": "1.9e+12", "log10_rate_constant_per_s": {"rev-vdW-DF2": [10.3, 10.7, 10.9], "r²SCAN+rVV10": [10.2, 10.6, 10.8], "optB88-vdW": [9.4, 9.9, 10.3], "RPBE": [9.8, 10.3, 10.6], "range": [0.9, 0.8, 0.6], "range_without_RPBE": [0.9, 0.8, 0.6]}}, "backward": {"rev-vdW-DF2_zero_point_change_to_the_top_eV": -0.01, "rev-vdW-DF2_prefactor_over_the_top_at_300_°C_per_s": "8.4e+12", "log10_rate_constant_per_s": {"rev-vdW-DF2": [5.7, 7.0, 7.9], "r²SCAN+rVV10": [5.0, 6.4, 7.4], "optB88-vdW": [5.4, 6.7, 7.7], "RPBE": [5.7, 7.0, 7.9], "range": [0.7, 0.6, 0.5], "range_without_RPBE": [0.7, 0.6, 0.5]}}}, "in_rev-vdW-DF2": {"apart": {"CH3C(C)O*": "C to 3 Ru; C to 1 Ru; O to 2 Ru", "CH2C(C)O*": "C to 3 Ru; C to 2 Ru; C to 1 Ru; O to 1 Ru", "H*": "H to 2 Ru"}, "along_the_path": {"before": {"eV_against_the_top_on_the_structures_mesh": -0.13, "parting_C3–H5_Å": 1.17, "bonded": "C to 3 Ru; C to 1 Ru (×2); H to 1 Ru; O to 1 Ru"}, "top": {"eV_against_the_top_on_the_structures_mesh": 0.0, "parting_C3–H5_Å": 1.46, "bonded": "C to 3 Ru; C to 2 Ru; C to 1 Ru; H to 1 Ru; O to 1 Ru"}, "after": {"eV_against_the_top_on_the_structures_mesh": -0.57, "parting_C3–H5_Å": 2.88, "bonded": "C to 3 Ru; C to 2 Ru; C to 1 Ru; H to 3 Ru; O to 1 Ru"}}, "at_the_top": {"bonds_to_the_slab_Å": {"C1–Ru(s)": [2.04, 2.05, 2.05], "C2–Ru(s)": [2.32, 2.53], "C3–Ru(s)": [2.29], "H5–Ru(s)": [1.75], "O7–Ru(s)": [1.99]}, "own_bonds_Å": {"C1–C2": 1.47, "C2–C3": 1.47, "C3–H4": 1.09, "C3–H6": 1.1, "C2–O7": 1.35}, "bader_charge_e": -0.98, "bader_charges_e": {"C1": -0.5, "C2": 0.53, "C3": -0.1, "H4": 0.07, "H5": -0.06, "H6": 0.07, "O7": -0.99}, "work_function_eV": {"clean": 4.87, "with_it": 4.78}, "d_band_centre_of_the_bonded_atoms_when_clean_eV": -1.45, "largest_move_of_a_slab_atom_Å": 0.13, "wavenumbers_cm-1": "835i 142 217 269 348 353 398 442 513 581 630 867 903 1037 1097 1198 1213 1382 1638 2994 3078", "structure_Å": "C1 0.00 0.00 -0.05; C2 0.96 0.00 1.07; C3 1.32 -1.23 1.79; H4 1.80 -1.04 2.76; H5 2.29 -2.17 1.25; H6 0.54 -1.99 1.80; O7 1.42 1.18 1.53; Ru(s) 0.17 1.45 -1.48; Ru(s) 0.45 -1.35 -1.52; Ru(s) -1.95 -0.19 -0.63; Ru(s) 2.46 1.65 -0.10; Ru(s) 2.67 -1.08 -0.06"}}, "run_times": ["a search for a fragment's poses with the learned potential PET-MAD (87 atoms): 471 s on 16 vCPUs (AMD EPYC).", "a search for a step's saddles with the learned potential PET-MAD (87 atoms): 1,471 s on 16 vCPUs (AMD EPYC).", "rev-vdW-DF2 search for a saddle and its ends in our DFT code, with the learned potential PET-MAD choosing the steps (87 atoms): 647 s on 16 vCPUs (AMD EPYC).", "rev-vdW-DF2 relaxation of a slab in our DFT code (80 atoms): 45 s on 16 vCPUs (AMD EPYC).", "rev-vdW-DF2 single point on a slab in our DFT code, with a search for lower electronic states, 3 runs (80 to 87 atoms): 31 to 407 s each on 16 vCPUs (AMD EPYC).", "r²SCAN+rVV10 single point on a slab in our DFT code, with a search for lower electronic states, 2 runs (80 to 87 atoms): 170 to 201 s each on 16 vCPUs (AMD EPYC).", "optB88-vdW single point on a slab in our DFT code, with a search for lower electronic states, 2 runs (80 to 87 atoms): 45 to 77 s each on 16 vCPUs (AMD EPYC).", "RPBE single point on a slab in our DFT code, with a search for lower electronic states, 2 runs (80 to 87 atoms): 39 to 63 s each on 16 vCPUs (AMD EPYC).", "searches for saddles and their ends with a learned potential, and not DFT (87 atoms): 35 s on one shared H100.", "rev-vdW-DF2 force constants of an adsorbate by finite differences in our DFT code, 2 runs (87 atoms): 511 to 820 s each on 16 vCPUs (AMD EPYC, Intel Xeon)."]}